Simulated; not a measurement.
{"material": "amorphous SiO₂", "defect": "interstitial Zn", "method": "These results are calculated by density functional theory, in the hybrid HSE06 unless a key names another functional. The film is modelled by 6 periodic cells, with no surface, which were chosen from 12 for a low energy, a wide gap and few dangling bonds. First the learned potential PET-MAD-S 1.6 quenched them from the melt at about 80 K/ps, with springs to keep hot anions from pairing. r²SCAN then aged each by keeping whichever of over 100 local disturbances lowered it, and r²SCAN+rVV10 relaxed it to zero stress. Plain r²SCAN then relaxed its atoms once more. Each site is a random hollow of a cell. The film only relaxes about the defect, and isn't melted or annealed with it, so an impurity that was there during growth may be bonded otherwise. The search can move the defect by a bond or more, and to another place at each charge. Our plane-wave PAW DFT code relaxed each charge at fixed volume and spin, first in r²SCAN (500 eV) from distorted starts and from the neighbouring charges' structures, and then in HSE06 (450 eV) from the best of those, at the k-point (¼, ¼, ¼), with Γ too for the band edges. Spin–orbit coupling and zero-point motion are left out. Charged cells have Kumagai and Oba's correction, and vertical levels that of Gake et al., both in our own code, with the film's dielectric constants from perturbation theory in r²SCAN, at Γ in one to three of its cells.", "known_error": "In our tests, mostly on vacancies, H and main-group guests in oxides and nitrides, a site's thermodynamic level in HSE06 moved by 0.05 eV in VASP at the same structures (root mean square), by 0.2 in a cell four times as large, and by 0.2 with 60% more starts, which moved a mean of six sites by 0.1. Most hardly moved, and a few by 1 eV or more. Those starts moved HSE06's vertical levels by 0.4 eV, and formation energies in both HSE06 and r²SCAN by 0.2, apart from two sites in Si₃N₄. Where we compared them, HSE06's gaps of such cells lay from about 1.5 eV under measured ones (SiO₂ and AlN) to about 1 over (Nb₂O₅), so whether a level near an edge is in a real film's gap isn't settled.", "check_against_measurements": "In HSE06, eleven vertical levels in amorphous oxides were 0.9 eV from measured absorption, photoemission and detrapping energies (root mean square), which misses our bar of 0.6, though an absorption also has the attraction that these leave out. The error in a change was 1.2 eV, against 2.1 for predicting none. HSE06's thermodynamic levels in two silicate glasses failed against redox potentials in melts: under 80% of pairs were in order, and changes were worse than predicting none. A melt compensates each charge and these cells don't, and the errors follow the defect's charge, by about 1 eV for each unit.", "warnings": ["Some of these results are doubtful; see the notes after them."], "definitions": "A level is the Fermi level at which two relaxed charges are equal in energy, whatever barrier lies between them. A vertical level keeps the atoms of its first charge, and has no attraction between electron and hole. Each method's edges are its own highest filled and lowest empty levels of the same cell with nothing added. They can be tail states, and they and the film's own traps can lie on the miscoordinated atoms that a fast quench leaves. U is the level at which a charge gains an electron less that at which it loses one. It is given only at sites where every carrier is on or beside the defect, and the spin on the Zn changes in both steps with no bond between anions made or broken, so its mean needn't be the difference of the mean levels. A carrier counts as spread if under about half of it lies in a sphere of 15 atoms' volume. So small a cell can't hold a shallow, hydrogen-like state. A state with no unpaired electron is spin-restricted. Each method has its own state of each charge, which is the lowest that it found, except that one with a spread carrier has to be 0.7 eV lower to count, and one with a carrier trapped elsewhere 0.5 eV. Charges that weren't tried can be lower, as the film itself can trap further carriers. A bond is any contact within 0.45 Å of the covalent radii's sum that no third atom bridges at over 80°. Formation energies have the Fermi level at the method's own valence edge, and exchange atoms with hcp Zn. They leave out what the glass itself gained, where undoing the defect shows a gain. If the Zn held all the change, its formal valence would be the charge.", "charges_tried": ["+2", "+1", "0"], "sites": 6, "levels": [{"charges": "+2/+1", "above_valence_edge_in_hse06_ev": {"mean": 2.86, "standard_deviation": 0.33, "sites": 6}, "below_conduction_edge_in_hse06_ev": {"mean": 4.64, "standard_deviation": 0.34, "sites": 6}, "above_valence_edge_by_site_in_hse06_ev": [2.67, 2.77, 3.03, 3.42, 2.74, 2.49], "above_valence_edge_in_r2scan_ev": {"mean": 1.96, "standard_deviation": 0.31, "sites": 6}}, {"charges": "+1/0", "above_valence_edge_in_hse06_ev": {"mean": 3.41, "standard_deviation": 0.21, "sites": 6}, "below_conduction_edge_in_hse06_ev": {"mean": 4.08, "standard_deviation": 0.23, "sites": 6}, "above_valence_edge_by_site_in_hse06_ev": [3.34, 3.42, 3.18, 3.51, 3.78, 3.26], "above_valence_edge_in_r2scan_ev": {"mean": 2.6, "standard_deviation": 0.17, "sites": 6}}], "vertical_levels": [{"from_charge": "+2", "to_charge": "+1", "above_valence_edge_in_hse06_ev": {"mean": 5.0, "standard_deviation": 0.46, "sites": 6}, "below_conduction_edge_in_hse06_ev": {"mean": 2.49, "standard_deviation": 0.46, "sites": 6}, "above_valence_edge_by_site_in_hse06_ev": [4.69, 5.53, 5.15, 5.51, 4.58, 4.56]}, {"from_charge": "+1", "to_charge": "+2", "above_valence_edge_in_hse06_ev": {"mean": 0.67, "standard_deviation": 0.31, "sites": 6}, "below_conduction_edge_in_hse06_ev": {"mean": 6.83, "standard_deviation": 0.32, "sites": 6}, "above_valence_edge_by_site_in_hse06_ev": [0.66, 0.48, 0.47, 1.14, 0.91, 0.33]}, {"from_charge": "+1", "to_charge": "0", "above_valence_edge_in_hse06_ev": {"mean": 5.23, "standard_deviation": 0.2, "sites": 6}, "below_conduction_edge_in_hse06_ev": {"mean": 2.26, "standard_deviation": 0.2, "sites": 6}, "above_valence_edge_by_site_in_hse06_ev": [5.4, 4.95, 5.17, 5.5, 5.19, 5.18]}, {"from_charge": "0", "to_charge": "+1", "above_valence_edge_in_hse06_ev": {"mean": 2.12, "standard_deviation": 0.36, "sites": 6}, "below_conduction_edge_in_hse06_ev": {"mean": 5.37, "standard_deviation": 0.36, "sites": 6}, "above_valence_edge_by_site_in_hse06_ev": [2.07, 2.4, 1.76, 2.29, 2.55, 1.66]}], "u_by_charge_in_hse06_ev": {"+1": {"mean": 0.56, "standard_deviation": 0.37, "sites": 6}}, "states_in_hse06": [{"charge": "+2", "sites_where_it_is_the_lowest_of_the_charges_tried_somewhere_in_the_gap": 6, "sites_by_unpaired_electrons": {"0": 6}, "bonds_of_the_added_Zn": {"O": {"mean_number": 4.0, "mean_length_angstrom": 2.05}}, "formation_energy_in_r2scan_ev": {"mean": -2.95, "standard_deviation": 0.34, "sites": 6}}, {"charge": "+1", "sites_by_where_its_carriers_lie": {"on or beside the defect": 6}, "sites_where_it_is_the_lowest_of_the_charges_tried_somewhere_in_the_gap": 6, "sites_by_unpaired_electrons": {"1": 6}, "sites_by_element_with_most_spin": {"Zn": 6}, "spin_on_the_added_Zn_where_the_state_has_unpaired_electrons": {"mean": 0.73, "standard_deviation": 0.04, "sites": 6}, "bonds_of_the_added_Zn": {"O": {"mean_number": 1.5, "mean_length_angstrom": 2.2}}, "formation_energy_in_r2scan_ev": {"mean": -0.99, "standard_deviation": 0.1, "sites": 6}}, {"charge": "0", "sites_by_where_its_carriers_lie": {"on or beside the defect": 6}, "sites_where_it_is_the_lowest_of_the_charges_tried_somewhere_in_the_gap": 6, "sites_by_unpaired_electrons": {"0": 6}, "formation_energy_in_r2scan_ev": {"mean": 1.61, "standard_deviation": 0.23, "sites": 6}}], "film": {"cells": 6, "atoms_in_a_cell": {"O": 72, "Si": 36}, "atoms_of_all_its_cells_by_number_of_bonds_in_r2scan": {"O": {"2": 432}, "Si": {"4": 216}}, "density_in_r2scan_rvv10_g_per_cm3": 2.26, "static_dielectric_constant_in_r2scan": 3.8, "electronic_dielectric_constant_in_r2scan": 2.14, "gap_in_hse06_ev": 7.49, "gap_in_r2scan_ev": 6.37, "cells_found_to_trap_one_hole_stably_with_nothing_added_in_hse06": "2 of 6", "cells_found_to_trap_one_electron_stably_with_nothing_added_in_hse06": "1 of 6"}, "notes_on_the_results": {"warnings": ["HSE06 often shares a hole between two O in silica, as at five of our six sites of Al there, where spin resonance finds it on one."]}, "run_times": ["a batch of r²SCAN relaxations in our DFT code, 101 runs (108 to 109 atoms): 15 to 729 s each on 16 vCPUs (AMD EPYC, Intel Xeon).", "a batch of r²SCAN single points in our DFT code, 6 runs (108 atoms): 9 to 12 s each on 16 vCPUs (AMD EPYC).", "a batch of HSE06 relaxations in our DFT code, 32 runs (108 to 109 atoms): 43 to 388 s each on 16 vCPUs (AMD EPYC).", "a batch of HSE06 single points in our DFT code, 12 runs (108 to 109 atoms): 28 to 538 s each on 16 vCPUs (AMD EPYC)."]}